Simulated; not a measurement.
{"material": "amorphous La₀.₈Nb₀.₂O₁.₇ on monolayer WS₂", "family": "amorphous insulators on monolayer channels", "design": {"channel": "WS2", "host": "La", "guest": "Nb", "share": 0.2, "nitrogen": 0}, "what": "one periodic stack of amorphous La₀.₈Nb₀.₂O₁.₇ and monolayer WS₂, with two interfaces", "formula": "La32Nb8W12H8O72S24", "method": "A stack is periodic, with one perfect trigonal prismatic sheet of 12 formula units between the two faces of a film of the insulator. The film was melted and quenched alone by the learned potential PET-MAD, with every mass set to 25 u, and four hydrogens on each face, which extra anions balance (two H₂O in an oxide). Restraints kept it within 21 Å, the anions apart, and each hydrogen on an anion near its face. That potential, with D3's dispersion, laid the sheet on the film and set the stack's height. Then r²SCAN+rVV10 relaxed its atoms for up to about eight steps at Γ, and r²SCAN at one other k-point lined up the sheet and the film's middle by the potentials at their atoms. The insulator's edges are medians over 6 cells of the glass alone, which PET-MAD quenched and r²SCAN relaxed. They are from PBE0 with 1/ε∞ of exact exchange, in one snapshot of PET-MAD's zero-point and 300 K vibrations. The sheet is cut from the 2H crystal, as r²SCAN+rVV10 relaxes that. Its edges are the free sheet's in HSE06, each moved as spin–orbit coupling moves r²SCAN's. The code is our DFT code, but for the crystal, the spin–orbit shifts and the glass's ε∞, which are VASP's.", "check_against_measurements": {"summary": "This method failed its check, against 20 barriers for holes by photoemission on MoS₂ and WS₂ of one or more layers. A change of insulator was 1.31 eV off (root mean square), where 0.5 was allowed and predicting no change gives 1.28. The values were 1.0 eV off, and the worst, one each of TiO₂ and ZnO, 2.5 eV. Three changes of channel on silica were 0.95 eV off, against 0.57. Six conduction edges by internal photoemission were from 0.4 eV too low to 1.4 eV too high. These figures are from before hydrogen was tethered to the anions in the melt. The channel's gap, which the barrier for electrons subtracts, is unchecked, as are the density, the permittivity and the bonds.", "properties": {}}, "caveats": ["The barriers rest on the dipoles of the film's faces, which the potential and the assumed amount of hydrogen set, and the standard errors leave that out. The potential feels no long-range field, and nothing keeps a film unpolarised. So a stack's barriers are for the film's middle, between faces whose own can differ by 2 eV. An insulator that is grown on a sheet may meet it quite differently, and its screening of the sheet's gap isn't included.", "A stack has a gap if r²SCAN gives it over 0.3 eV at its one k-point. The others are averaged in, and the mean is unsound if they are the majority.", "By our own rule, a cell is partly crystallised if its cations' strongest Bragg peak is over half a perfect crystal's. Glassy ones have 0.15 to 0.4 of it, and some lie between.", "The hybrid's gaps of these glasses can miss those of real films by about 2 eV either way. Silica's is 9.9 eV against a measured 8.9 (Afanas'ev and Stesmans, 2000).", "The quick quench leaves defects in some films, such as molecules of water, or silicon with under four anions."], "this_stack": {"electron_barrier_ev": 2.892, "hole_barrier_ev": 0.448, "r2scan_gap_at_one_k_point_ev": 1.717}, "mean_of_all_stacks": {"electron_barrier_ev": 3.035, "hole_barrier_ev": 0.305, "percent_with_a_gap": 100.0}, "partly_crystallised": false, "strongest_bragg_peak_of_the_cations": 0.371, "closest_pair_across_without_hydrogen": {"atoms": "S–O", "angstrom": 2.81}, "hydrogens_on_no_anion": 0, "oxygens_with_two_or_more_hydrogens": 0, "quench_ps": 14.7, "structure_from_learned_potential": {"lattice_angstrom": [[10.97, 0.0, 0.0], [-5.485, 9.5, 0.0], [0.0, 0.0, 24.877]], "sites_fractional": [["W", 0.1338, 0.6612, 0.0571], ["S", 0.8021, 0.329, 0.9935], ["S", 0.8011, 0.3286, 0.1194], ["W", 0.3009, 0.9956, 0.0559], ["S", 0.9677, 0.6633, 0.9948], ["S", 0.968, 0.6633, 0.1199], ["W", 0.1343, 0.1621, 0.0564], ["S", 0.8021, 0.8308, 0.9946], ["S", 0.7985, 0.8263, 0.1189], ["W", 0.3013, 0.4941, 0.0565], ["S", 0.9667, 0.1619, 0.9945], ["S", 0.9683, 0.162, 0.12], ["W", 0.4681, 0.8279, 0.0566], ["S", 0.1347, 0.4949, 0.9944], ["S", 0.1352, 0.4949, 0.1198], ["W", 0.4686, 0.328, 0.0559], ["S", 0.134, 0.9957, 0.9933], ["S", 0.134, 0.9959, 0.1179], ["W", 0.6335, 0.6605, 0.0561], ["S", 0.3011, 0.3271, 0.9935], ["S", 0.3021, 0.3279, 0.1193], ["W", 0.8004, 0.9955, 0.0575], ["S", 0.4666, 0.6607, 0.9936], ["S", 0.4677, 0.6607, 0.1193], ["W", 0.6348, 0.1618, 0.0563], ["S", 0.3008, 0.8272, 0.9939], ["S", 0.3011, 0.8294, 0.1185], ["W", 0.8013, 0.4951, 0.0568], ["S", 0.4684, 0.161, 0.9929], ["S", 0.4667, 0.1613, 0.1185], ["W", 0.9678, 0.8295, 0.0567], ["S", 0.6353, 0.4949, 0.9932], ["S", 0.6345, 0.495, 0.1191], ["W", 0.9676, 0.3284, 0.0573], ["S", 0.6348, 0.9943, 0.9938], ["S", 0.6333, 0.9953, 0.1197], ["O", 0.5409, 0.9254, 0.367], ["La", 0.8646, 0.3582, 0.5728], ["La", 0.8764, 0.6656, 0.6188], ["O", 0.0483, 0.6275, 0.5874], ["O", 0.8095, 0.405, 0.7973], ["O", 0.7875, 0.7573, 0.3846], ["O", 0.5404, 0.8096, 0.2426], ["Nb", 0.5256, 0.4396, 0.7246], ["La", 0.4186, 0.2389, 0.2525], ["O", 0.0338, 0.6152, 0.4033], ["O", 0.255, 0.8327, 0.3371], ["O", 0.5329, 0.6777, 0.3484], ["O", 0.2901, 0.5743, 0.6216], ["La", 0.3352, 0.6756, 0.3973], ["Nb", 0.8392, 0.4325, 0.721], ["O", 0.779, 0.7945, 0.5717], ["La", 0.8293, 0.9599, 0.8683], ["O", 0.6472, 0.5663, 0.7773], ["O", 0.5595, 0.1751, 0.4062], ["La", 0.0322, 0.8526, 0.3858], ["O", 0.0529, 0.1422, 0.8771], ["O", 0.4247, 0.8686, 0.7072], ["O", 0.9257, 0.6275, 0.7201], ["La", 0.0421, 0.5579, 0.309], ["O", 0.5784, 0.8976, 0.81], ["O", 0.9847, 0.4038, 0.6984], ["La", 0.6191, 0.1663, 0.8203], ["O", 0.7252, 0.9017, 0.6756], ["O", 0.0514, 0.1909, 0.6858], ["La", 0.2341, 0.1067, 0.6971], ["Nb", 0.6838, 0.8627, 0.3745], ["O", 0.745, 0.2078, 0.4915], ["O", 0.6517, 0.5852, 0.6689], ["O", 0.9063, 0.2581, 0.3917], ["La", 0.1246, 0.8024, 0.8163], ["O", 0.9512, 0.3034, 0.2768], ["La", 0.3738, 0.5576, 0.2622], ["La", 0.3741, 0.8858, 0.2442], ["La", 0.7167, 0.174, 0.3179], ["O", 0.0296, 0.4115, 0.5021], ["O", 0.4961, 0.8893, 0.5902], ["La", 0.7218, 0.6794, 0.4896], ["La", 0.9152, 0.0171, 0.6127], ["Nb", 0.9227, 0.176, 0.7401], ["O", 0.5082, 0.5472, 0.5456], ["O", 0.0082, 0.8937, 0.6657], ["O", 0.7876, 0.4145, 0.3349], ["O", 0.7647, 0.414, 0.6489], ["O", 0.3882, 0.3643, 0.6586], ["La", 0.7377, 0.5387, 0.8591], ["O", 0.8099, 0.0075, 0.3323], ["La", 0.2845, 0.2082, 0.8491], ["Nb", 0.4432, 0.772, 0.7634], ["O", 0.0943, 0.0249, 0.3145], ["La", 0.6739, 0.548, 0.3278], ["O", 0.9383, 0.9557, 0.216], ["O", 0.6258, 0.4646, 0.4271], ["O", 0.0898, 0.1707, 0.5428], ["O", 0.5992, 0.1964, 0.5798], ["O", 0.2182, 0.0253, 0.7803], ["La", 0.5365, 0.3604, 0.5834], ["La", 0.8155, 0.3928, 0.4318], ["O", 0.458, 0.0818, 0.3063], ["La", 0.5479, 0.7113, 0.6209], ["O", 0.8837, 0.0137, 0.7753], ["O", 0.2565, 0.9064, 0.5429], ["O", 0.23, 0.9844, 0.2247], ["La", 0.9091, 0.1436, 0.4734], ["O", 0.6968, 0.8958, 0.4492], ["O", 0.3362, 0.8804, 0.4402], ["O", 0.3114, 0.3525, 0.4411], ["La", 0.2254, 0.4464, 0.6999], ["O", 0.3472, 0.338, 0.7607], ["O", 0.5384, 0.4808, 0.2519], ["Nb", 0.3956, 0.003, 0.3782], ["La", 0.0258, 0.348, 0.8737], ["O", 0.619, 0.1928, 0.2305], ["O", 0.5862, 0.3098, 0.7275], ["La", 0.0834, 0.2283, 0.3469], ["La", 0.513, 0.0326, 0.5121], ["O", 0.9951, 0.577, 0.8769], ["O", 0.2912, 0.9799, 0.8754], ["O", 0.5443, 0.3057, 0.8583], ["O", 0.3112, 0.6373, 0.485], ["O", 0.2706, 0.4203, 0.8725], ["O", 0.362, 0.0433, 0.6502], ["O", 0.9071, 0.7849, 0.824], ["La", 0.1789, 0.0491, 0.4983], ["Nb", 0.0465, 0.913, 0.254], ["La", 0.2655, 0.8081, 0.6246], ["O", 0.7643, 0.5125, 0.538], ["La", 0.6034, 0.077, 0.6555], ["La", 0.8126, 0.7862, 0.7361], ["O", 0.0328, 0.068, 0.4229], ["O", 0.7987, 0.1621, 0.8638], ["O", 0.9523, 0.7316, 0.2898], ["La", 0.1192, 0.6838, 0.4965], ["O", 0.6649, 0.7041, 0.8858], ["O", 0.8184, 0.1513, 0.6078], ["O", 0.4284, 0.2183, 0.4969], ["O", 0.7528, 0.1805, 0.7351], ["O", 0.0555, 0.3131, 0.7826], ["O", 0.4438, 0.3273, 0.3454], ["O", 0.2648, 0.6827, 0.7917], ["O", 0.9909, 0.8076, 0.4787], ["O", 0.2119, 0.4901, 0.3383], ["O", 0.229, 0.653, 0.2455], ["Nb", 0.4426, 0.3017, 0.4219], ["O", 0.285, 0.0825, 0.4034], ["O", 0.4609, 0.6295, 0.7266], ["La", 0.2568, 0.4437, 0.5314], ["O", 0.2234, 0.2942, 0.2544], ["H", 0.6795, 0.2352, 0.1998], ["H", 0.9633, 0.2865, 0.2398], ["H", 0.6388, 0.8444, 0.2356], ["H", 0.1552, 0.2463, 0.2263], ["H", 0.3422, 0.5135, 0.8621], ["H", 0.0207, 0.6137, 0.913], ["H", 0.5856, 0.677, 0.9094], ["H", 0.3057, 0.9597, 0.9118]]}, "structure_after_r2scan": {"lattice_angstrom": [[10.97, 0.0, 0.0], [-5.485, 9.5, 0.0], [0.0, 0.0, 24.877]], "sites_fractional": [["W", 0.1172, 0.6735, 0.0547], ["S", 0.784, 0.3415, 0.9913], ["S", 0.7842, 0.3408, 0.1177], ["W", 0.2843, 0.0077, 0.0543], ["S", 0.9498, 0.6763, 0.9928], ["S", 0.9514, 0.6752, 0.1184], ["W", 0.1177, 0.1742, 0.0542], ["S", 0.7871, 0.8442, 0.9921], ["S", 0.7819, 0.8397, 0.1178], ["W", 0.2843, 0.5069, 0.0531], ["S", 0.9508, 0.1742, 0.9917], ["S", 0.9517, 0.1747, 0.1182], ["W", 0.4512, 0.8397, 0.0537], ["S", 0.1166, 0.5068, 0.991], ["S", 0.1185, 0.5069, 0.1173], ["W", 0.4515, 0.341, 0.0538], ["S", 0.1175, 0.0075, 0.991], ["S", 0.1195, 0.0098, 0.1173], ["W", 0.6179, 0.6746, 0.0535], ["S", 0.284, 0.3389, 0.9905], ["S", 0.2854, 0.342, 0.1168], ["W", 0.7844, 0.008, 0.0551], ["S", 0.4512, 0.6738, 0.99], ["S", 0.4501, 0.672, 0.1165], ["W", 0.6173, 0.174, 0.0543], ["S", 0.2834, 0.8399, 0.9913], ["S", 0.2855, 0.8404, 0.1169], ["W", 0.7838, 0.5078, 0.0549], ["S", 0.4509, 0.1737, 0.9909], ["S", 0.4503, 0.1747, 0.1173], ["W", 0.9515, 0.8431, 0.0556], ["S", 0.6186, 0.5077, 0.9908], ["S", 0.617, 0.5083, 0.1172], ["W", 0.9506, 0.3406, 0.0546], ["S", 0.6182, 0.0076, 0.991], ["S", 0.6162, 0.0061, 0.1173], ["O", 0.5484, 0.9126, 0.3627], ["La", 0.8795, 0.3554, 0.5819], ["La", 0.8815, 0.6674, 0.6187], ["O", 0.0529, 0.6246, 0.591], ["O", 0.8279, 0.4204, 0.8011], ["O", 0.7914, 0.7414, 0.3842], ["O", 0.5391, 0.7872, 0.2359], ["Nb", 0.5346, 0.4518, 0.7261], ["La", 0.405, 0.2134, 0.2588], ["O", 0.0268, 0.5994, 0.406], ["O", 0.2596, 0.8143, 0.3422], ["O", 0.5388, 0.6638, 0.3458], ["O", 0.2923, 0.5716, 0.6195], ["La", 0.3474, 0.6613, 0.399], ["Nb", 0.8452, 0.4417, 0.7234], ["O", 0.7841, 0.7945, 0.5694], ["La", 0.8404, 0.9773, 0.8601], ["O", 0.6521, 0.5807, 0.7795], ["O", 0.5677, 0.1593, 0.4106], ["La", 0.0394, 0.8426, 0.386], ["O", 0.0617, 0.1571, 0.875], ["O", 0.4041, 0.8744, 0.7182], ["O", 0.9365, 0.6388, 0.7232], ["La", 0.0437, 0.5414, 0.3135], ["O", 0.5896, 0.8992, 0.8117], ["O", 0.9911, 0.4178, 0.6964], ["La", 0.6232, 0.1778, 0.8242], ["O", 0.7195, 0.8928, 0.6744], ["O", 0.0775, 0.2046, 0.679], ["La", 0.2405, 0.1178, 0.6962], ["Nb", 0.6915, 0.8485, 0.3724], ["O", 0.7562, 0.1899, 0.4996], ["O", 0.6611, 0.5929, 0.671], ["O", 0.908, 0.2461, 0.3929], ["La", 0.1368, 0.8147, 0.8123], ["O", 0.9522, 0.2919, 0.2769], ["La", 0.3762, 0.54, 0.2643], ["La", 0.3788, 0.8703, 0.2509], ["La", 0.7189, 0.1604, 0.3194], ["O", 0.0307, 0.4086, 0.5071], ["O", 0.5006, 0.8894, 0.5957], ["La", 0.7275, 0.6665, 0.4894], ["La", 0.9139, 0.0151, 0.6133], ["Nb", 0.9221, 0.1869, 0.7251], ["O", 0.5161, 0.5342, 0.5462], ["O", 0.0106, 0.9009, 0.6625], ["O", 0.7858, 0.3958, 0.3369], ["O", 0.77, 0.4251, 0.6512], ["O", 0.4014, 0.3728, 0.6596], ["La", 0.7516, 0.5583, 0.8588], ["O", 0.8187, 0.9962, 0.3308], ["La", 0.2916, 0.2245, 0.8466], ["Nb", 0.445, 0.7742, 0.7679], ["O", 0.1122, 0.0181, 0.3104], ["La", 0.6758, 0.5286, 0.3302], ["O", 0.9374, 0.9326, 0.2136], ["O", 0.6252, 0.4479, 0.4286], ["O", 0.0803, 0.1581, 0.5425], ["O", 0.6236, 0.1969, 0.5863], ["O", 0.214, 0.0353, 0.7807], ["La", 0.5461, 0.3532, 0.5872], ["La", 0.8159, 0.377, 0.4379], ["O", 0.4541, 0.0683, 0.3112], ["La", 0.5498, 0.7034, 0.6195], ["O", 0.8872, 0.0307, 0.7662], ["O", 0.259, 0.8949, 0.5437], ["O", 0.2267, 0.9563, 0.2205], ["La", 0.91, 0.1244, 0.471], ["O", 0.6985, 0.8799, 0.4469], ["O", 0.3562, 0.8644, 0.4441], ["O", 0.3113, 0.3334, 0.4461], ["La", 0.2327, 0.4509, 0.7004], ["O", 0.3537, 0.3471, 0.7614], ["O", 0.535, 0.4532, 0.2538], ["Nb", 0.4046, 0.9862, 0.3836], ["La", 0.0289, 0.3686, 0.8606], ["O", 0.5978, 0.1496, 0.2298], ["O", 0.5986, 0.3246, 0.7315], ["La", 0.0855, 0.2142, 0.3457], ["La", 0.5173, 0.0288, 0.5177], ["O", 0.0106, 0.5987, 0.8782], ["O", 0.339, 0.998, 0.8651], ["O", 0.5568, 0.326, 0.8613], ["O", 0.3121, 0.6166, 0.4854], ["O", 0.2752, 0.4372, 0.8709], ["O", 0.3672, 0.0557, 0.6459], ["O", 0.9215, 0.8008, 0.8244], ["La", 0.1805, 0.0369, 0.5022], ["Nb", 0.0483, 0.8939, 0.2529], ["La", 0.2678, 0.8061, 0.6264], ["O", 0.7787, 0.5053, 0.5366], ["La", 0.5968, 0.0723, 0.6639], ["La", 0.8192, 0.7965, 0.7351], ["O", 0.04, 0.0566, 0.4199], ["O", 0.8027, 0.1759, 0.8693], ["O", 0.9571, 0.7168, 0.2905], ["La", 0.1215, 0.6684, 0.4982], ["O", 0.6773, 0.7233, 0.8882], ["O", 0.8422, 0.1702, 0.6414], ["O", 0.4342, 0.2057, 0.502], ["O", 0.755, 0.1983, 0.7391], ["O", 0.0549, 0.3146, 0.7739], ["O", 0.4331, 0.3067, 0.3492], ["O", 0.2727, 0.6741, 0.8011], ["O", 0.9998, 0.8025, 0.4788], ["O", 0.217, 0.4739, 0.3405], ["O", 0.231, 0.6365, 0.2479], ["Nb", 0.4411, 0.2842, 0.4254], ["O", 0.2908, 0.0623, 0.4101], ["O", 0.4648, 0.6392, 0.7263], ["La", 0.2587, 0.4301, 0.5344], ["O", 0.2195, 0.2809, 0.2507], ["H", 0.6567, 0.1884, 0.1986], ["H", 0.9754, 0.2839, 0.2401], ["H", 0.6395, 0.8268, 0.232], ["H", 0.1433, 0.2227, 0.2266], ["H", 0.3281, 0.5285, 0.8541], ["H", 0.0506, 0.639, 0.9126], ["H", 0.5786, 0.692, 0.892], ["H", 0.3584, 0.9708, 0.8995]]}, "definitions": "The barrier for holes is the channel's valence edge less the insulator's, and that for electrons is the insulator's conduction edge less the channel's. By our own rule, the glass's valence edge passes over one filled level for every 20 anions, which in oxides usually puts it 0.2 to 0.7 eV under the highest, and with nitrogen can put it further. Its conduction edge passes over up to as many empty levels that are spread over fewer than ten atoms.", "run_times": ["r²SCAN and HSE06 on the channel in our DFT code, 2 runs (3 to 12 atoms): 22 to 28 s each on 16 vCPUs (AMD EPYC, Intel Xeon).", "melt, quench and vibrations of the glass with PET-MAD, 6 runs (92 atoms): 1,123 to 1,785 s each on 4 vCPUs (AMD EPYC, Intel Xeon).", "r²SCAN relaxation of the glass in our DFT code, 6 runs (92 atoms): 192 to 1,268 s each on 16 vCPUs (AMD EPYC, Intel Xeon).", "levels of the glass in our DFT code, once with HSE06 and twice with dielectric-dependent PBE0, 6 runs (92 atoms): 231 to 415 s each on 16 vCPUs (AMD EPYC, Intel Xeon).", "melt and quench of the film with PET-MAD, 16 runs (120 atoms): 794 to 2,094 s each on 4 vCPUs (AMD EPYC, Intel Xeon).", "relaxation of the sheet on the film with PET-MAD and D3, 16 runs (156 atoms): 284 to 570 s each on 4 vCPUs (AMD EPYC, Intel Xeon).", "r²SCAN+rVV10 relaxation of the stack in our DFT code, 16 runs (156 atoms): 83 to 172 s each on 16 vCPUs (AMD EPYC, Intel Xeon)."]}